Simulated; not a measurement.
{"formula": "Li3N", "space_group": "P6/mmm", "property": "relaxed structure and ground state", "method": {"name": "optB88-vdW", "program": "VASP 6.6.1", "in_general": "The crystal is relaxed with density functional theory in VASP, a plane-wave PAW code, using optB88-vdW, a nonlocal van der Waals functional, with spin. DFT starts from a learned potential's guess (PET-MAD or PET-OMat) where that lies near the starting structure, and from the starting structure too where the guess goes far. A few collinear magnetic orders are tried wherever a moment survives, and the relaxation keeps the starting symmetry unless such an order lowers it. All this is at 0 K, for perfectly ordered crystals, without zero-point energy, spin–orbit coupling or a Hubbard U. VASP gives the energies, forces and stresses, and our own optimiser moves the atoms and the cell, with the stress corrected for the finite cutoff."}, "values": {"volume_Å3_per_atom": 10.92, "density_g_per_cm3": 1.32, "formation_energy_eV_per_atom": -0.536, "band_gap_eV": 1.21, "least_direct_gap_eV": 1.42, "magnetic_order": "none"}, "structure": {"cell": {"a": 3.618, "c": 3.854}, "sites": [["Li", "1a", 0, 0, 0], ["Li", "2d", "1/3", "2/3", 0.5], ["N", "1b", 0, 0, 0.5]], "relaxed_in": "optB88-vdW", "starting_structure": "a measured one from the Crystallography Open Database", "before_relaxation": {"space_group": "P6/mmm", "cell": {"a": 3.677, "c": 3.88}, "sites": [["Li", "1a", 0, 0, 0], ["Li", "2d", "1/3", "2/3", 0.5], ["N", "1b", 0, 0, 0.5]]}}, "measured": ["Measured at an unlisted temperature: a = 3.677 Å and c = 3.880 Å (Cabana et al., Inorganic Chemistry, 2004; COD 4311893). The relaxed volume is 3.8% smaller."], "notes_on_the_results": {"notes": ["Relaxed Li₃N: space group P6/mmm, 4 atoms in the primitive cell, 10.92 Å³ per atom, 1.32 g/cm³", "Neighbours: Li1 has 2 N at 1.93 Å (180° apart). Li2 has 3 Li at 2.09 Å and 3 N at 2.09 Å. N has 8 Li (2 at 1.93 and 6 at 2.09 Å) [NLi₈ hexagonal bipyramid].", "Formation energy: −0.536 eV per atom, from bcc Li (space group Im-3m) and N₂ molecules.", "Magnetism: no moments survive from a start with parallel spins.", "Band gap (optB88-vdW): 1.21 eV, indirect, from A to Γ. The least direct gap is 1.42 eV, at Γ."]}, "run_times": {"this_calculation": ["VASP, optB88-vdW single point, 2 runs (4 atoms): 13 s (5×5×5 k-mesh, spin-polarised, light settings) and 16 s (8×8×8 k-mesh) on 16 vCPUs.", "The learned potential PET-OMat, finite-difference Hessian to precondition DFT's relaxation (4 atoms): 9 s on 4 vCPUs (AMD EPYC).", "VASP, optB88-vdW relaxation (4 atoms, 5×5×5 k-mesh, 3 steps): 22 s on 16 vCPUs (Intel Xeon).", "VASP, optB88-vdW single point with band energies (4 atoms, 294 k-points, bands at 140 k-points): 19 s on 16 vCPUs (Intel Xeon).", "Together these used 19 vCPU-minutes."]}}